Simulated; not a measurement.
{"formula": "Ta6NiRu5", "space_group": "Immm", "property": "Mössbauer parameters", "of": {"nucleus": "99Ru"}, "method": {"name": "r²SCAN", "program": "dft", "known_error": "In our tests its isomer shifts missed 11 measured ones by 0.06 mm/s on average, of a range of 1.9."}, "notes": ["The parameters are for atoms at rest. Velocities are for the γ ray of 89.4 keV. The coupling is eQVzz, for the excited level's tabulated quadrupole moment Q of +231 mb (Stone, IAEA, INDC(NDS)-0833, 2021). A site's number counts its element's sites in the structure's order.", "The isomer shift is against Ru metal, from the density at the nucleus by a straight line that is fitted to the measured shifts of 11 sites. Four of those are complex ions, which we calculated in salts of our own choice. We haven't compared this nucleus's calculated couplings with measured ones.", "Spin–orbit coupling is left out, which can move the gradients at and beside Ta. In our tests it moved some heavy elements' by next to nothing, and Bi's in Bi₂Se₃ by over half."], "values": {"sites": {"Ru1": {"isomer_shift_mm_per_s": 0.11, "quadrupole_coupling_mm_per_s": -0.18, "Vzz_1e21_V_per_m2": -2.38, "asymmetry": 0.32, "Vzz_axis": "along b"}, "Ru2": {"isomer_shift_mm_per_s": 0.1, "quadrupole_coupling_mm_per_s": 0.28, "Vzz_1e21_V_per_m2": 3.65, "asymmetry": 0.32, "Vzz_axis": "along b"}, "Ru3": {"isomer_shift_mm_per_s": 0.02, "quadrupole_coupling_mm_per_s": 0.18, "Vzz_1e21_V_per_m2": 2.39, "asymmetry": 0.19, "Vzz_axis": "along b"}}, "mean_isomer_shift_mm_per_s": 0.07}, "structure": {"cell": {"a": 4.241, "b": 6.873, "c": 12.761}, "sites": [["Ta", "4g", 0, 0.2504, 0], ["Ta", "8l", 0, 0.2494, 0.3351], ["Ni", "2b", 0, 0.5, 0.5], ["Ru", "2c", 0.5, 0.5, 0], ["Ru", "4i", 0, 0, 0.1589], ["Ru", "4j", 0.5, 0, 0.3284]], "relaxed_in": "r²SCAN", "starting_structure": "a calculated one from the Alexandria database"}, "ground_state": {"method": "r²SCAN", "program": "dft", "energy_above_hull_meV_per_atom": 97, "magnetic_order": "none"}, "notes_on_the_results": {"notes": ["By Löwdin's projections, Ru1's d orbitals hold 7.31 electrons, and dxy + dx²−y² − (dxz + dyz)/2 − dz² is +0.01, with z along the axis of Vzz; Ru2's d orbitals hold 7.34 electrons, and dxy + dx²−y² − (dxz + dyz)/2 − dz² is −0.07, with z along the axis of Vzz; Ru3's d orbitals hold 7.35 electrons, and dxy + dx²−y² − (dxz + dyz)/2 − dz² is −0.04, with z along the axis of Vzz. These counts move charge from anions to cations, so they compare only between sites with like neighbours, and to about 0.03 electron. A positive imbalance makes Vzz more positive, but uneven p orbitals, which aren't counted, often outweigh it."]}, "run_times": {"this_property": ["r²SCAN single point with electric field gradients (12 atoms, 1,080 k-points): 31 s on 16 vCPUs (Intel Xeon).", "r²SCAN single point with electric field gradients (12 atoms, 480 k-points): 61 s on 4 vCPUs (Intel Xeon).", "r²SCAN single point (12 atoms, 480 k-points): 99 s on 4 vCPUs (Intel Xeon).", "Together these used 19 vCPU-minutes."]}}